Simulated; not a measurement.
{"reaction": "Mg(acac)2(SMe2) → Mg(acac)2 + Me2S", "what": "Loss of SMe2 from bis(acetylacetonato)(dimethyl sulfide)magnesium as a neutral molecule, in the gas", "ligands": {"acac": "acetylacetonato", "SMe2": "dimethyl sulfide"}, "about": "Each species is calculated as one uncharged molecule in vacuum, in its lowest form found, whatever its form in a real solid, liquid or vapour. Molecules are chosen to fill series, and some have never been made.", "series": ["Loss of L from Mg(acac)2L as a neutral molecule, in the gas"], "method": {"program": "The DFT code, in Gaussian basis sets, with all electrons and scalar relativity (X2C).", "structures": "Shapes, conformers and spins were searched with the learned potential OrbMol-v2. The lowest few of each spin were then relaxed in PBE0-D3(BJ), which also gave the harmonic vibrations. That used x2c-TZVPPall on C and H, and the energies' basis on other atoms.", "energies": "Single points on those structures, each with a search for lower electronic states, in x2c-TZVPPall (quadruple zeta from K on) with added diffuse functions, and with no counterpoise correction. Open shells are unrestricted, and so is a singlet where that lowers it. Each species has the spin that is lowest in ωB97M-V, which is the main method. ωB97M(2) is a double hybrid.", "CCSD(T)": "On restricted Hartree–Fock orbitals, in x2c-TZVPPall, plus MP2's change on going to x2c-QZVPPall with added diffuse functions. Hf to Hg instead have cc-pwCVTZ-PP and cc-pwCVQZ-PP, with core potentials. The valence is correlated, with any shells just under it, and the rest is frozen. It isn't extrapolated to a complete basis.", "thermal_terms": "An ideal gas at 1 bar, of rigid rotors with PBE0-D3(BJ)'s unscaled harmonic vibrations. The entropy of modes under about 100 cm⁻¹ is damped by Grimme's formula. Only one conformer counts, so entropies and free energies of floppy molecules are rough. All the methods share these terms, and the spin–orbit shift.", "charges_and_bond_orders": "Intrinsic charges and spin populations come from the DFT code's own form of intrinsic atomic orbitals, and bond orders are Wiberg–Mayer indices in similar orbitals.", "spin_orbit_coupling": "Only degenerate radicals' first-order lowering is counted, from their PBE0 orbitals, or for a free atom from the DFT code's built-in PBE atom."}, "check_against_measurements": "This reaction counts as unchecked, as the check had too few cases like it. On 25 measured binding enthalpies of neutral ligands (mostly CO on transition metals, and amines and ethers on group 13), ωB97M-V is off by a mean of 13 kJ/mol (12%), and misses the marks that were set beforehand.", "check_of_the_search": "Of 139 random reactions that were searched again, with 2.5 times the effort and other random starts, 0 of 263 species and 2 of 32 saddles came out over 4 kJ/mol lower. The largest fall in a barrier was 41 kJ/mol (13%). The reaction enthalpies moved by a mean of 0.1 kJ/mol (0.04%). That leaves out 1 whose repeat hadn't ended.", "products_less_reactants": {"enthalpy_at_298_K_kJ_per_mol": {"ωB97M-V": 35.6, "PBE0-D3(BJ)": 35.4, "r²SCAN-D4": 36.4, "ωB97M(2)": 35.4, "CCSD(T)": 35.5}, "agreement": "The 5 values agree on its sign. They span 1 kJ/mol, or 3% of ωB97M-V's.", "its_parts_kJ_per_mol": {"ωB97M-V electronic energy": 41.0, "spin–orbit shift": 0.0, "PBE0-D3(BJ) zero-point energy": -3.6, "heating to 298 K": -1.8}, "PBE0-D3(BJ)_entropy_at_298_K_J_per_mol_K": 147, "ωB97M-V_Gibbs_energy_at_1_bar_kJ_per_mol": {"298 K": -8, "500 K": -40, "700 K": -72}, "D3(BJ)_dispersion's_part_of_PBE0's_value_kJ_per_mol": 24.5}, "the_broken_bond_in_PBE0-D3(BJ)": {"ligand": "SMe2", "distances_Å": {"Mg–S": 2.684}, "bond_order": 0.12, "relaxed_force_constant_N_per_m": 31, "ligand's_intrinsic_charge_e": 0.05, "ligand's_Bader_charge_e": 0.02, "electronic_energy_to_part_the_unrelaxed_fragments_kJ_per_mol": 72, "their_relaxation_afterwards_kJ_per_mol": {"the rest": -31, "the ligand": -1}}, "ceilings_on_the_rate": {"method": "A rough ceiling, as no path was searched: the equilibrium constant, times the rate at which the two products would rejoin if every collision of hard spheres 5 Å across did so, and at most kT/h. A barrier to rejoining, a change of spin or the need to line up makes the real rate lower, perhaps by powers of ten. It's the forward rate alone, in the high-pressure limit, so a small molecule at a reactor's pressure can be far slower, and a surface far faster. The rates aren't checked against measurements, and an error of 10 kJ/mol changes one 8-fold at 300 °C. The methods share their entropies, whose error can be tenfold too, and isn't in the spread.", "200 °C": "In every method it's at the cap that kT/h sets, 10^13.0 per s, so the energies don't limit it.", "300 °C": "In every method it's at the cap that kT/h sets, 10^13.1 per s, so the energies don't limit it.", "400 °C": "In every method it's at the cap that kT/h sets, 10^13.1 per s, so the energies don't limit it."}, "species": [{"species": "Mg(acac)2(SMe2)", "name": "bis(acetylacetonato)(dimethyl sulfide)magnesium", "formula": "C12H20MgO4S", "spin": "singlet", "starts_relaxed": {"by the learned potential": 48, "by DFT, until clearly higher": 4}, "in_PBE0-D3(BJ)": {"bonds_to_the_centre": [{"ligand": "acac", "count": 2, "binds": "by 2 of its 2 possible donor atoms", "distances_Å": {"Mg–O": [1.975, 1.989]}, "sum_of_those_bonds'_orders": 0.29, "ligand's_intrinsic_charge_e": -0.84}, {"ligand": "SMe2", "count": 1, "distances_Å": {"Mg–S": 2.684}, "bond_order": 0.12, "relaxed_force_constant_N_per_m": 31, "ligand's_intrinsic_charge_e": 0.05}], "angles_degrees": {"O–Mg–O": [89, 90, 95, 104, 118, 162], "O–Mg–S": [81, 87, 97, 145]}, "centre's_charge_e": {"intrinsic": 1.62, "Bader": 1.76}, "dipole_moment_D": 1.92, "highest_filled_level_eV": -6.3, "orbital_gap_eV": 5.35, "zero_point_energy_kJ_per_mol": 796.8, "entropy_at_298_K_J_per_mol_K": 683, "strongest_harmonic_infrared_bands_[cm⁻¹,km/mol]": [[1449, 218], [1517, 165], [1538, 452], [1572, 806], [1661, 1020]], "atoms_Å": "Mg 0.000 0.000 0.000; C -3.214 2.684 -0.897; C -2.120 1.685 -1.142; O -1.460 1.324 -0.130; C -1.898 1.226 -2.448; C -0.908 0.300 -2.790; C -0.756 -0.111 -4.226; O -0.105 -0.235 -1.972; H -3.742 2.963 -1.806; H -3.921 2.264 -0.179; H -2.783 3.576 -0.436; H -2.527 1.612 -3.237; H -0.876 -1.194 -4.300; H 0.257 0.124 -4.559; H -1.474 0.377 -4.882; C -0.962 -3.518 2.216; C -0.457 -2.131 1.937; O -0.436 -1.785 0.722; C -0.047 -1.333 3.011; C 0.452 -0.024 2.889; C 0.860 0.712 4.134; O 0.597 0.595 1.804; H -0.363 -4.236 1.653; H -0.936 -3.773 3.274; H -1.987 -3.601 1.848; H -0.121 -1.751 4.005; H 0.266 1.624 4.213; H 0.734 0.118 5.037; H 1.904 1.018 4.042; C 2.341 -2.093 -1.278; S 2.587 -0.479 -0.527; C 3.259 -0.969 1.064; H 1.671 -2.696 -0.665; H 1.867 -1.914 -2.241; H 3.298 -2.595 -1.416; H 2.557 -1.611 1.597; H 3.408 -0.058 1.640; H 4.214 -1.476 0.931"}}, {"species": "Mg(acac)2", "name": "bis(acetylacetonato)magnesium", "formula": "C10H14MgO4", "spin": "singlet", "starts_relaxed": {"by the learned potential": 32, "by DFT, until clearly higher": 1}, "in_PBE0-D3(BJ)": {"bonds_to_the_centre": [{"ligand": "acac", "count": 2, "binds": "by 2 of its 2 possible donor atoms", "distances_Å": {"Mg–O": [1.942, 1.942]}, "sum_of_those_bonds'_orders": 0.32, "ligand's_intrinsic_charge_e": -0.83}], "angles_degrees": {"O–Mg–O": [93, 118]}, "centre's_charge_e": {"intrinsic": 1.66, "Bader": 1.77}, "dipole_moment_D": 0.0, "highest_filled_level_eV": -6.64, "orbital_gap_eV": 5.39, "zero_point_energy_kJ_per_mol": 594.4, "entropy_at_298_K_J_per_mol_K": 547, "strongest_harmonic_infrared_bands_[cm⁻¹,km/mol]": [[547, 156], [1452, 447], [1520, 630], [1573, 917], [1651, 1184]], "atoms_Å": "Mg 0.000 0.000 0.000; C -1.917 2.433 2.884; C -1.479 1.197 2.156; O -0.734 1.383 1.150; C -1.909 -0.053 2.619; C -1.576 -1.283 2.035; C -2.111 -2.546 2.641; O -0.843 -1.427 1.013; H -2.450 3.083 2.188; H -1.032 2.980 3.217; H -2.553 2.216 3.739; H -2.544 -0.071 3.492; H -1.272 -3.189 2.917; H -2.732 -2.364 3.515; H -2.689 -3.083 1.887; C 4.027 -0.095 -1.298; C 2.530 -0.033 -1.365; O 1.925 -0.063 -0.254; C 1.909 0.052 -2.618; C 0.524 0.116 -2.825; C 0.000 0.206 -4.227; O -0.348 0.107 -1.908; H 4.389 0.743 -0.698; H 4.321 -1.009 -0.778; H 4.495 -0.068 -2.280; H 2.545 0.069 -3.491; H -0.595 1.116 -4.325; H 0.792 0.207 -4.973; H -0.672 -0.635 -4.408"}}, {"species": "Me2S", "name": "dimethyl sulfide", "formula": "C2H6S", "smiles": "CSC", "spin": "singlet"}], "run_times": ["search over shapes, conformers and spins, with the learned potential OrbMol-v2, 3 runs (9 to 38 atoms): 14 to 656 s each on 4 vCPUs (AMD EPYC).", "PBE0-D3(BJ) relaxations and vibrations, in the DFT code, 2 runs (29 to 38 atoms): 224 to 1,204 s each on 16 vCPUs (AMD EPYC, Intel Xeon).", "single points in four functionals, with PBE0's charges and bond orders, in the DFT code, 2 runs (29 to 38 atoms): 150 to 327 s each on 16 vCPUs (AMD EPYC).", "PBE0-D3(BJ) relaxations and vibrations, in the DFT code (9 atoms): 12 s on 4 vCPUs (AMD EPYC).", "single points in four functionals, with PBE0's charges and bond orders, in the DFT code (9 atoms): 29 s on 4 vCPUs (AMD EPYC).", "CCSD(T) in a triple-zeta basis, and MP2 in a quadruple-zeta one, in the DFT code, 2 runs (29 to 38 atoms): 49 to 154 s each on one H200.", "CCSD(T) in a triple-zeta basis, and MP2 in a quadruple-zeta one, in the DFT code (9 atoms): 10 s on 8 vCPUs (AMD EPYC).", "PBE0-D3(BJ) single points of the two unrelaxed fragments, in the DFT code (29 atoms): 21 s on 16 vCPUs (AMD EPYC)."]}